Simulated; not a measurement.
{"formula": "BaFeAl3", "space_group": "Pm-3m", "property": "Bader charges", "method": {"name": "r²SCAN, with Bader's analysis of the density", "program": "our DFT code", "known_error": "In our tests on over 100 crystals, our DFT code's and VASP's mean charges of an element differed by 0.01 e in the median, and by about 0.3 e at most, in perchlorates, where our DFT code's match a calculation with all the electrons."}, "notes": ["A Bader charge is not an oxidation state: in a salt it's usually smaller, and in an alloy it also counts how the atoms share the space.", "Our own script averages the atoms' charges, and gives any maximum of the density on a bond between two like atoms of a non-metal or metalloid to those atoms.", "Electrons between the atoms, as in an electride, count as an atom's unless the density has a maximum there.", "The remaining notes are on the crystal's structure and ground state.", "r²SCAN puts the magnetic metals Cr, Fe and Co too low in energy beside many of their compounds, so one that has been made can seem unstable, most of all where that element is among its competing phases.", "r²SCAN can give a metal moments that are too large, or that the real one lacks, and can choose the wrong order."], "values": {"mean_charges_e": {"Ba": 0.94, "Fe": -3.56, "Al": 0.87}, "mean_basin_volumes_Å3": {"Ba": 26.0, "Fe": 32.6, "Al": 15.7}}, "structure": {"cell": {"a": 4.727}, "sites": [["Ba", "1a", 0, 0, 0], ["Fe", "1b", 0.5, 0.5, 0.5], ["Al", "3c", 0, 0.5, 0.5]], "relaxed_in": "r²SCAN", "starting_structure": "a calculated one from the Alexandria database"}, "ground_state": {"method": "r²SCAN", "program": "our DFT code", "energy_above_hull_meV_per_atom": 108, "magnetic_order": "antiferromagnetic"}, "run_times": {"this_property": ["Our DFT code, r²SCAN single point with Bader charges (10 atoms, 432 k-points, spin-polarised): 28 s on 4 vCPUs (AMD EPYC)."]}}